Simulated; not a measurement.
{"formula": "GeTeSe", "space_group": "P1", "property": "lattice thermal conductivity", "of": {"temperature_K": 600}, "method": {"name": "the phonons' Boltzmann equation with three-phonon, four-phonon and isotope scattering, and wave-like tunnelling between branches, on forces from r²SCAN+rVV10", "program": "The DFT code, phono3py 4.13 and FourPhonon 1.3, with our own scripts for the force constants", "known_error": "In our test of r²SCAN+rVV10 near 300 K on 14 crystals of layers or chains, and none of molecules, it was typically a factor of 1.4 from the measured value, and mostly too high."}, "notes": ["Te and Se are ordered here on sites with like surroundings, over which a real sample may mix them at random. The conductivity is the ordered model's. Scattering by disorder is left out, so the disordered alloy's may be several times lower, above all where it mixes unlike masses.", "The conductivity is a mean over directions, for the perfect lattice as it is at 0 K, whether or not that survives to this temperature.", "The force constants were fitted to the forces in 296 randomly displaced supercells, with Born charges found by perturbation theory with r²SCAN.", "Across weak bonds the value is the least sure: in three layered crystals, other random supercells moved it by 11 to 24%, and the ratio of the best direction to the worst by up to 37%.", "The strongest bonds set the cubic forces' share, which says little of a loosely held atom.", "The carriers' medians are weighted by the heat that each mode carries, and that of the free path needn't be the product of the other two. These medians follow whichever modes still carry the heat, so more scattering can raise them.", "The carriers' speed along a direction is only its part that way, and the figures that name no direction are of the mean.", "Branches are counted from the lowest at each wavevector.", "The phonons' mesh has 1,881 wavevectors, and a listed mode's share of the heat is that of all its equivalent wavevectors together. The modes nearest Γ also stand for the longer waves that the mesh misses, so their shares, and those of the lowest frequencies, depend on the mesh. The four-phonon rates are sampled at random, so the lifetime and share of a mode that is scattered mostly that way can be far off.", "Tunnelling between branches is in the conductivity, and is left out of the shares of the heat and of the medians.", "An element's sites are numbered in the order in which the structure lists them.", "Wavevectors q are in the reciprocal axes of the conventional cell.", "The values leave out spin–orbit coupling."], "caution": "The crystal's structure or ground state is in some doubt; see the notes after the results.", "values": {"conductivity_W_per_m_K": 1.1, "conductivity_by_axis_W_per_m_K": {"a": 2.1, "b": 0.78, "c": 0.38}, "principal_conductivities_W_per_m_K": [0.3, 0.78, 2.1], "isotopically_pure_conductivity_W_per_m_K": 1.1, "conductivity_in_100_nm_grains_W_per_m_K": 0.93, "conductivity_by_axis_within_one_100_nm_grain_W_per_m_K": {"a": 1.9, "b": 0.65, "c": 0.33}, "frequency_below_which_heat_is_carried_in_100_nm_grains_cm-1": {"50%": 43, "90%": 87}, "percent_of_heat_by_the_lowest_three_branches_in_100_nm_grains": 56, "lattice_thermal_diffusivity_mm2_per_s": 0.8, "isochoric_heat_capacity_MJ_per_m3_K": 1.32, "heat_carriers": {"median_free_path_nm": 6.0, "median_speed_km_per_s": 1.5, "median_lifetime_ps": 4.0, "percent_of_heat_capacity_that_carries_half_the_heat": 4.2}, "heat_carriers_along_the_best_direction": {"median_speed_km_per_s": 1.4, "median_lifetime_ps": 3.0, "percent_of_heat_capacity_that_carries_half_the_heat": 5.0}, "heat_carriers_along_the_worst_direction": {"median_speed_km_per_s": 0.98, "median_lifetime_ps": 10, "percent_of_heat_capacity_that_carries_half_the_heat": 0.28}, "frequency_below_which_heat_is_carried_cm-1": {"50%": 37, "90%": 85}, "percent_of_heat_by_frequency_cm-1": {"0 to 20": 23, "20 to 40": 30, "40 to 60": 17, "60 to 80": 17, "80 to 100": 7, "100 to 120": 3, "over 120": 3}, "percent_of_heat_by_branch": {"1": 18, "2": 24, "3": 18, "4": 4, "5": 9, "6": 7, "7 to 18": 20}, "modes_that_carry_the_most_heat": [{"branch": 3, "at": "q = (0, 1/11, 0)", "equivalent_wavevectors": 2, "frequency_cm-1": 16, "speed_km_per_s": 3.2, "lifetime_ps": 29, "percent_of_heat": 1.4}, {"branch": 3, "at": "q = (1/19, 0, −1/9)", "equivalent_wavevectors": 2, "frequency_cm-1": 19, "speed_km_per_s": 3.7, "lifetime_ps": 19, "percent_of_heat": 1.2}, {"branch": 3, "at": "q = (1/19, 0, 0)", "equivalent_wavevectors": 2, "frequency_cm-1": 18, "speed_km_per_s": 3.8, "lifetime_ps": 18, "percent_of_heat": 1.2}, {"branch": 3, "at": "q = (1/19, −1/11, 0)", "equivalent_wavevectors": 2, "frequency_cm-1": 21, "speed_km_per_s": 3.3, "lifetime_ps": 16, "percent_of_heat": 0.8}, {"branch": 3, "at": "q = (0, 1/11, −1/9)", "equivalent_wavevectors": 2, "frequency_cm-1": 16, "speed_km_per_s": 2.7, "lifetime_ps": 22, "percent_of_heat": 0.8}, {"branch": 2, "at": "q = (0, 1/11, 0)", "equivalent_wavevectors": 2, "frequency_cm-1": 8, "speed_km_per_s": 1.6, "lifetime_ps": 58, "percent_of_heat": 0.7}, {"branch": 2, "at": "q = (1/19, −1/11, 0)", "equivalent_wavevectors": 2, "frequency_cm-1": 15, "speed_km_per_s": 2.4, "lifetime_ps": 28, "percent_of_heat": 0.7}, {"branch": 2, "at": "q = (0, 0, 1/9)", "equivalent_wavevectors": 2, "frequency_cm-1": 6, "speed_km_per_s": 1.4, "lifetime_ps": 65, "percent_of_heat": 0.7}], "heat_capacity_weighted_anharmonic_linewidth_percent_of_frequency": 3.8, "that_linewidth_without_four_phonon_scattering_percent": 2.4, "cubic_forces_at_classical_thermal_displacements_percent_of_harmonic": 26, "four_phonon_percent_of_heat_carrying_phonons_scattering": 24, "tunnelling_percent_of_conductivity": 7}, "structure": {"cell": {"a": 3.849, "b": 6.477, "c": 7.692, "alpha": 97.2, "beta": 102.47, "gamma": 90.5}, "sites": [["Ge", "1a", 0, 0, 0], ["Ge", "1a", 0.1528, 0.5751, 0.292], ["Te", "1a", 0.0392, 0.1877, 0.3216], ["Te", "1a", 0.4128, 0.1046, 0.8005], ["Se", "1a", 0.02, 0.6314, 0.9882], ["Se", "1a", 0.7349, 0.7234, 0.4626]], "relaxed_in": "r²SCAN+rVV10", "starting_structure": "a calculated one from the Alexandria database"}, "ground_state": {"method": "r²SCAN+rVV10", "program": "dft", "energy_above_hull_meV_per_atom": 72, "magnetic_order": "none"}, "notes_on_the_results": {"notes": ["The direction of the lowest principal value lies 1° from the normal to a and b.", "The conductivity would be 41% higher without four-phonon scattering, and 9% lower in the relaxation-time approximation.", "Our own correction for the longest sound waves, which phono3py's mesh samples poorly, gives 6% of the conductivity.", "The grains' walls are taken to scatter every phonon. The conductivity in grains includes 0.08 W/(m K) of tunnelling, which was calculated again with the walls' scattering added to the modes' widths. The values by axis within one grain include tunnelling.", "Tunnelling isn't calculated again for the mean values without four-phonon scattering and with one isotope of each element, but is held at 0.08 W/(m K).", "By the fitted force constants, the lowest optical mode at Γ is 38 cm⁻¹, moving the atoms mostly along a, with 74% of its kinetic energy on Se (73% on Se1) and 26% on Te (24% on Te1); and the lowest mode of the waves that double the cell, at q = (0, 0, 1/2), is 14 cm⁻¹, moving the atoms mostly along b, with 45% of its kinetic energy on Te (25% on Te1 and 20% on Te2), 28% on Se (15% on Se1 and 14% on Se2) and 27% on Ge (14% on Ge2 and 13% on Ge1). Under 40 cm⁻¹ the fit can be off by tens of cm⁻¹, and can hide a weak instability. A mode can be low because its atoms are heavy, so these shares needn't show which atom is held most loosely.", "A separate calculation of its harmonic spectrum, by frozen waves, found no imaginary mode at its own wavevectors.", "The remaining notes are on the crystal's structure and ground state.", "In r²SCAN+rVV10, a gap as narrow as this crystal's is often half the real one, or less."]}, "run_times": {"this_property": ["Drawing of randomly displaced supercells: 1 s on 4 vCPUs (AMD EPYC).", "r²SCAN+rVV10 single point, 300 runs: from 9 s (18 atoms, 36 k-points) to 67 s (24 atoms, 42 k-points) on 16 vCPUs, summing to 2.0 h.", "r²SCAN DFPT permittivity and Born charges with their ground state (6 atoms, 224 k-points, further k-points of its own for the field's response): 3.2 min on 16 vCPUs (Intel Xeon).", "phono3py and FourPhonon, phonon Boltzmann transport with three-phonon scattering and randomly sampled four-phonon processes, after a fit of force constants to given forces (6 atoms, 1,881 three-phonon q-points): 9.1 min on 16 vCPUs (Intel Xeon).", "Together these used 35 vCPU-hours."]}}